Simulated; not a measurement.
{"formula": "Ba2AgGa4Sn3", "space_group": "P-4m2", "property": "orbital make-up of the electronic states", "method": {"name": "r²SCAN, with Löwdin's projections of the states", "program": "our DFT code", "known_error": "In our tests on 61 crystals, our DFT code and VASP agreed within 0.05 eV on a centre and 1 point on a share nine times in ten, but another choice of orbitals often changes a share by 10 to 60% of itself, and typically moves a centre by 0.1 eV, or by 0.3 for an early metal's d and 0.7 for a metal's p."}, "notes": ["Our DFT code projects the states on free atoms' orbitals, made orthogonal by Löwdin's method, and our own script averages over energy, so counts and shares are approximate.", "A shell's centre is the mean energy of the middle 80% of its filled states, over all its element's atoms, and its marks are the means around their 10% and 90% points. Its count includes its share of the bonds, so a formally empty shell has one too.", "Energies are from the Fermi level, and states are counted down to −12 eV, or −17 for Ba 5p, Ga 4s, Ga 4p, Sn 5s and Sn 5p. A shell may have gaps between its marks, so its centre is a mean and needn't be a level. Weight in a distant band can pull a mark far out, and the centre too.", "Densities of states are of both spins, and are converged to about 5%, except beside narrow peaks and in dips. Those at the Fermi level are averaged over about 0.1 eV, so beside a steep edge they take in its tail.", "The rest of the states lies in shells that aren't named, such as most elements' outer s, or in no orbital, as between the atoms. Most metals' empty p shells aren't projected on, so their neighbours' counts and shares take in part of that weight.", "The empty d shell of Ba is projected on for the shares, and not for the counts.", "The d shell of Ba is wide enough to take in part of the neighbours' states, so its weight at the Fermi level can be too high.", "These states are calculated without spin–orbit coupling, which would split Ba 5p and Sn 5p."], "structure": {"cell": {"a": 4.886, "c": 10.956}, "sites": [["Ba", "2g", 0, 0.5, 0.249], ["Ag", "1a", 0, 0, 0], ["Ga", "1c", 0.5, 0.5, 0.5], ["Ga", "1d", 0, 0, 0.5], ["Ga", "2g", 0, 0.5, 0.8773], ["Sn", "1b", 0.5, 0.5, 0], ["Sn", "2g", 0, 0.5, 0.627]], "relaxed_in": "r²SCAN", "starting_structure": "a calculated one from the Alexandria database"}, "values": {"filled_shells": {"Ba 5p": {"electrons_per_atom": 6.0, "centre_eV": -14.2, "lower_mark_eV": -14.3, "upper_mark_eV": -13.7}, "Ag 4d": {"electrons_per_atom": 9.8, "centre_eV": -4.87, "lower_mark_eV": -5.5, "upper_mark_eV": -4.2}, "Ga 4s": {"electrons_per_atom": 1.3, "centre_eV": -6.28, "lower_mark_eV": -9.6, "upper_mark_eV": -1.6}, "Ga 4p": {"electrons_per_atom": 2.3, "centre_eV": -3.26, "lower_mark_eV": -8.7, "upper_mark_eV": -0.6}, "Sn 5s": {"electrons_per_atom": 1.3, "centre_eV": -7.77, "lower_mark_eV": -9.9, "upper_mark_eV": -3.2}, "Sn 5p": {"electrons_per_atom": 2.9, "centre_eV": -3.34, "lower_mark_eV": -7.5, "upper_mark_eV": -1.0}}, "states_at_the_fermi_level_per_eV_per_atom": 0.43, "mean_states_per_eV_per_atom_in_ranges_from_the_fermi_level": {"−1.5 to 0 eV": 0.36, "−0.3 to 0 eV": 0.32, "0 to 0.3 eV": 0.3, "0 to 1.5 eV": 0.43}, "shares_at_the_fermi_level_percent": {"Ga 4p": 35, "Ba 5d": 21, "Sn 5p": 18, "Ga 4s": 12, "Sn 5s": 5, "Ag 4d": 2, "the rest": 7}, "states_at_the_fermi_level_per_eV_per_atom_of_its_element": {"Ba 5d": 0.45, "Ag 4d": 0.07, "Ga 4s": 0.13, "Ga 4p": 0.38, "Sn 5s": 0.076, "Sn 5p": 0.26}}, "ground_state": {"method": "r²SCAN", "program": "our DFT code", "energy_above_hull_meV_per_atom": 64, "magnetic_order": "none"}, "notes_on_the_results": {"notes": ["Within 1.5 eV of the Fermi level the density of states, per eV and atom and averaged over about 0.1 eV, is highest (0.60) at +0.80 eV. Within 1.5 eV of the Fermi level it is lowest (0.18) at −0.30 eV."]}, "run_times": {"this_property": ["Our DFT code, r²SCAN single point with density of states, 2 runs (10 atoms, 196 k-points, 1,176-point k-mesh for the density of states): 26 to 40 s each on 16 vCPUs (AMD EPYC).", "Of these, the runs added for the analysis of the shells (methods run: r²SCAN) used 11 vCPU-minutes.", "Of these, the runs added for the analysis of the Fermi level (methods run: r²SCAN) used 6.9 vCPU-minutes.", "A calculation may also rest on runs that weren't added for it."]}}